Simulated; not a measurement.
{"formula": "SrCaRu2O8", "space_group": "P-3m1", "property": "altermagnetism and spin splitting", "method": {"name": "r²SCAN", "program": "dft", "known_error": "Its classing of a given order agreed with a second analysis for all 137 antiferromagnets in our tests, so it is as sure as the calculated order and structure."}, "notes": ["These values belong to the calculated collinear order, which may well not be the real one, and another order would have others.", "The remaining notes are on the crystal's structure and ground state.", "r²SCAN can choose the wrong magnetic order, or give one to a crystal that really has none."], "caution": "The crystal's structure or ground state is in some doubt; see the notes after the results.", "structure": {"cell": {"a": 5.808, "c": 7.255}, "sites": [["Sr", "1a", 0, 0, 0], ["Ca", "1b", 0, 0, 0.5], ["Ru", "2d", "1/3", "2/3", 0.2065], ["O", "2d", "1/3", "2/3", 0.9658], ["O", "6i", 0.1643, 0.8357, 0.2762]], "relaxed_in": "r²SCAN", "starting_structure": "a calculated one from the Alexandria database"}, "values": {"is_altermagnet": false, "largest_spin_moment_within_a_sphere_μB": 0.78}, "ground_state": {"method": "r²SCAN", "program": "dft", "energy_above_hull_meV_per_atom": 104, "magnetic_order": "antiferromagnetic"}, "notes_on_the_results": {"notes": ["In the calculated order, spins are opposed in 1/3 of the Ru–Ru pairs at 4.50 Å and in 1/3 at 5.42 Å. The real crystal's pattern can be another.", "It isn't an altermagnet, since a translation takes one spin's atoms to the other's, which makes the two spins' bands the same at every k-point. None of the orders that were searched is one.", "The remaining notes are on the crystal's structure and ground state.", "Without a U, the gap in r²SCAN of a compound with moments on an open d shell can be several times too narrow.", "The ground state leaves out spin–orbit coupling, which is strong on Ru, and can change or remove the moments, and with them the order and any gap."]}}